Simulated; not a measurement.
{"formula": "SrPtAuBi2", "space_group": "P2_1/m", "property": "Mössbauer parameters", "of": {"nucleus": "197Au"}, "method": {"name": "r²SCAN+rVV10", "program": "dft", "known_error": "Those of linear gold(I) were 11 to 38% too small, and those of square-planar gold(III) up to 1.9 mm/s off, most of all where the measured one is near zero."}, "notes": ["Spin–orbit coupling is left out, which can move the gradients at and beside Pt, Au and Bi. In our tests it moved some heavy elements' by next to nothing, and Bi's in Bi₂Se₃ by over half.", "The line was fitted to shifts from −1.47 to +2.45 mm/s, so one outside that range may be further off."], "structure": {"cell": {"a": 5.082, "b": 4.651, "c": 11.244, "beta": 92.66}, "sites": [["Sr", "2e", 0.2068, 0.25, 0.2319], ["Pt", "2e", 0.8376, 0.25, 0.997], ["Au", "2e", 0.2415, 0.25, 0.6497], ["Bi", "2e", 0.3287, 0.25, 0.8941], ["Bi", "2e", 0.7398, 0.25, 0.5072]], "relaxed_in": "r²SCAN+rVV10", "starting_structure": "a calculated one, made by putting other elements into a structure from the Materials Project or the Crystallography Open Database and relaxing it with the learned potential PET-OMat"}, "values": {"sites": {"Au": {"isomer_shift_mm_per_s": null, "quadrupole_splitting_mm_per_s": -0.61, "Vzz_1e21_V_per_m2": -5.35, "asymmetry": 0.71, "Vzz_axis": "towards a neighbouring Bi"}}}, "ground_state": {"method": "r²SCAN+rVV10", "program": "dft", "energy_above_hull_meV_per_atom": 84, "magnetic_order": "none"}, "notes_on_the_results": {"notes": ["The parameters are for atoms at rest. Velocities are for the γ ray of 77.3 keV. The splitting has the sign of eQVzz, for the ground level's tabulated quadrupole moment Q of +547 mb (Stone, IAEA, INDC(NDS)-0833, 2021).", "At Au the isomer shift comes out as +3.27 mm/s.", "By Löwdin's projections in the DFT code, Au's d orbitals hold 9.69 electrons, and dxy + dx²−y² − (dxz + dyz)/2 − dz² is +0.02, with z along the axis of Vzz. These counts move charge from anions to cations, so they compare only between sites with like neighbours, and to about 0.03 electron. A positive imbalance makes Vzz more positive, but uneven p orbitals, which aren't counted, often outweigh it.", "The isomer shift is against a source in Pt, from the density at the nucleus by a straight line that is fitted to the measured shifts of 12 sites. It misses those by nearly a fifth of their range, so the shift isn't given as a value."]}, "run_times": {"this_property": ["r²SCAN+rVV10 single point with electric field gradients (10 atoms, 1,560 k-points): 52 s on 16 vCPUs (Intel Xeon).", "r²SCAN+rVV10 single point with electric field gradients on a coarser k-mesh as a check (10 atoms, 720 k-points): 2.2 min on 4 vCPUs (Intel Xeon).", "r²SCAN+rVV10 single point (10 atoms, 360 k-points): 21 s on 16 vCPUs (AMD EPYC).", "Together these used 28 vCPU-minutes."]}}